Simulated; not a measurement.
{"formula": "Sr2MgNiSn6", "space_group": "P-3m1", "property": "orbital make-up of the electronic states", "method": {"name": "r²SCAN, with Löwdin's projections of the states", "program": "our DFT code", "known_error": "In our tests on 61 crystals, our DFT code and VASP agreed within 0.05 eV on a centre and 1 point on a share nine times in ten, but another choice of orbitals often changes a share by 10 to 60% of itself, and typically moves a centre by 0.1 eV, or by 0.3 for an early metal's d and 0.7 for a metal's p."}, "notes": ["Our DFT code projects the states on free atoms' orbitals, made orthogonal by Löwdin's method, and our own script averages over energy, so counts and shares are approximate.", "A shell's centre is the mean energy of the middle 80% of its filled states, over all its element's atoms, and its marks are the means around their 10% and 90% points. Its count includes its share of the bonds, so a formally empty shell has one too.", "Energies are from the Fermi level, and states are counted down to −12 eV, or −17 for Sn 5s and Sn 5p. A shell may have gaps between its marks, so its centre is a mean and needn't be a level. Weight in a distant band can pull a mark far out, and the centre too.", "Densities of states are of both spins, and are converged to about 5%, except beside narrow peaks and in dips. Those at the Fermi level are averaged over about 0.1 eV, so beside a steep edge they take in its tail.", "The rest of the states lies in shells that aren't named, such as most elements' outer s, or in no orbital, as between the atoms. Most metals' empty p shells aren't projected on, so their neighbours' counts and shares take in part of that weight.", "The empty d shell of Sr is projected on for the shares, and not for the counts.", "The d shell of Sr is wide enough to take in part of the neighbours' states, so its weight at the Fermi level can be too high.", "These states are calculated without spin–orbit coupling, which would split Sn 5p.", "The remaining notes are on the crystal's structure and ground state.", "r²SCAN puts grey tin, the reference for Sn, about 0.1 eV per atom too far below white tin, the metal (against the real difference in Mehl et al., arXiv:2010.07168). So a metal's formation energy can be about 0.1 eV too high for each Sn atom, as our fit to measured intermetallics also finds, with a wide scatter. That changes its energy above the hull only where elemental Sn is a competing phase."], "values": {"filled_shells": {"Ni 3d": {"electrons_per_atom": 9.0, "centre_eV": -2.27, "lower_mark_eV": -3.5, "upper_mark_eV": -1.2}, "Sn 5s": {"electrons_per_atom": 1.6, "centre_eV": -7.42, "lower_mark_eV": -9.9, "upper_mark_eV": -2.8}, "Sn 5p": {"electrons_per_atom": 3.0, "centre_eV": -2.91, "lower_mark_eV": -7.0, "upper_mark_eV": -0.7}}, "states_at_the_fermi_level_per_eV_per_atom": 0.55, "mean_states_per_eV_per_atom_in_ranges_from_the_fermi_level": {"−1.5 to 0 eV": 0.42, "−0.3 to 0 eV": 0.53, "0 to 0.3 eV": 0.51, "0 to 1.5 eV": 0.55}, "shares_at_the_fermi_level_percent": {"Sn 5p": 55, "Ni 3d": 16, "Sn 5s": 12, "Sr 4d": 11, "the rest": 6}, "states_at_the_fermi_level_per_eV_per_atom_of_its_element": {"Sr 4d": 0.3, "Ni 3d": 0.87, "Sn 5s": 0.11, "Sn 5p": 0.5}}, "structure": {"cell": {"a": 6.954, "c": 6.402}, "sites": [["Sr", "2d", "1/3", "2/3", 0.1845], ["Mg", "1a", 0, 0, 0], ["Ni", "1b", 0, 0, 0.5], ["Sn", "6i", 0.1891, 0.8109, 0.698]], "relaxed_in": "r²SCAN", "starting_structure": "a calculated one from the Alexandria database"}, "ground_state": {"method": "r²SCAN", "program": "our DFT code", "energy_above_hull_meV_per_atom": 129, "magnetic_order": "none"}, "notes_on_the_results": {"notes": ["Within 1.5 eV of the Fermi level the density of states, per eV and atom and averaged over about 0.1 eV, is highest (0.90) at the lower end of that range. Within 1.5 eV of the Fermi level it is lowest (0.22) at −1.05 eV."]}, "run_times": {"this_property": ["Our DFT code, r²SCAN single point with density of states, 2 runs (10 atoms, 6×6×6 k-mesh, 1,210-point k-mesh for the density of states): 17 to 42 s each on 16 vCPUs.", "Of these, the runs added for the analysis of the shells (methods run: r²SCAN) used 4.5 vCPU-minutes.", "Of these, the runs added for the analysis of the Fermi level (methods run: r²SCAN) used 11 vCPU-minutes.", "A calculation may also rest on runs that weren't added for it."]}}